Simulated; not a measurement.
{"formula": "FeSbSe", "space_group": "P2_1/c", "property": "point defect", "of": {"defect": "Cl on Se's site"}, "method": {"name": "r²SCAN supercell at one k-point, searched from several starting structures in PBEsol, corrected for its size, and set against HSE06's band edges", "program": "VASP 6.6.1, with our DFT code for the band edges and the permittivity, and pydefect 0.10.1 for the correction", "known_error": "Twenty donors' levels were 0.15 eV from measured ones on average, but the seven deeper than 0.1 eV were 0.4 off and the worst 1.4; formation energies were 0.5 eV off for Schottky and Frenkel pairs, nearly all in halides, and a like calculation of neutral oxygen vacancies was 0.8 eV off."}, "notes": ["Charges from +1 to −1 were calculated, in a supercell of 72 atoms whose images lie 11.5 Å apart. There, at one mean-value k-point, away from Γ, VASP relaxed nine defect structures with PBEsol, and then, with r²SCAN, the best at each charge that the defect held. A relaxation stops, often at its first step in the second functional, once it is predicted to gain under 4 meV more in the first or 8 meV in the second, and that gain is counted. One that runs out of steps may have up to 50 meV left. The size correction (after Kumagai and Oba) uses a static permittivity of 34 to 36 by axis.", "Only the nearest neighbours are listed, so longer bonds may be left out. HSE06 may make the gap of a non-magnetic compound of Fe far too wide, as it does pyrite's by over 1 eV, so levels may lie nearer one edge or both than is given. The edges' error also passes into the formation energies of charged states, and of those with a shallow or localised carrier."], "caution": "Some of these results are doubtful; see the notes after them.", "values": {"host_band_gap_eV": 1.17, "stable_charges": [1, 0], "transition_levels": [{"charges": "+1/0", "above_valence_band_eV": 0.59, "below_conduction_band_eV": 0.58}], "formation_energy_with_fermi_level_at_valence_band_top_eV": {"+1": 0.68, "0": 1.26, "-1": 2.54}, "formation_energy_with_fermi_level_in_mid_gap_eV": 1.26, "growth_for_these_energies": {"favours_the_defect": "most", "chemical_potentials_from_elements_at_0_K_eV": {"Cl": -1.65, "Se": -0.82}, "in_equilibrium_with": ["the phases into which the crystal would decompose, in its place", "elemental Fe", "elemental Sb", "solid FeCl₂ from the Materials Project"]}, "unpaired_electrons": {"+1": 0, "0": 1}, "capture_of_a_carrier": {"charge_before": 0, "captures": "hole", "zero_phonon_line_eV": 0.59, "relaxation_energy_eV": 0.15, "mean_phonon_energy_meV": 29, "huang_rhys_factor": 5.2, "classical_barrier_to_nonradiative_capture_eV": 0.31, "emission_peak_if_radiative_eV": 0.43, "emission_width_at_300_K_eV": 0.22}}, "structure": {"cell": {"a": 6.205, "b": 6.099, "c": 6.211, "beta": 113.35}, "sites": [["Fe", "4e", 0.2096, 0.0089, 0.202], ["Sb", "4e", 0.3569, 0.638, 0.1248], ["Se", "4e", 0.1461, 0.1376, 0.8278]], "relaxed_in": "r²SCAN", "starting_structure": "a calculated one from the Materials Project"}, "ground_state": {"method": "r²SCAN", "program": "our DFT code", "energy_above_hull_meV_per_atom": 137, "magnetic_order": "none"}, "notes_on_the_results": {"notes": ["Aligned by the mean electrostatic potential, HSE06's valence-band top lies 0.43 eV below r²SCAN's, and its conduction-band bottom 0.04 eV above r²SCAN's, whose gap is 0.70 eV with the supercell's settings. These values leave out spin–orbit coupling, which hardly changes the ground state's gap. Unless it is said below, a deep level stays put while those edges move, so its depth changes by that edge's shift.", "No negative state was found to be stable in the gap (though the crossing (0/−1) lies only 0.11 eV inside the conduction band).", "At a charge of +1, it has 3 Fe at 2.25 to 2.38 Å and 1 Sb at 2.89 Å, where Se had 3 Fe at 2.32 to 2.38 Å and 1 Sb at 2.73 Å. At a charge of 0, with one unpaired electron and 42% of the atoms' spin on two Fe, it has 3 Fe at 2.33 to 2.43 Å and 1 Sb at 2.87 Å, where Se had 3 Fe at 2.32 to 2.38 Å and 1 Sb at 2.73 Å.", "These energies put the crystal 137 meV per atom above its competing phases of other formulas, so it is taken as level with them, which narrows the chemical potentials' range or fixes them.", "At a charge of 0 the defect can capture a hole from the valence-band top, which frees 0.59 eV. The atoms then move, by 1.5 amu^½ Å in mass-weighted distance, and give 0.15 eV to phonons, so the emission peaks at 0.43 eV. By the forces that set off that motion, the phonons' mean energy is 29 meV, and so the Huang–Rhys factor is 5.2. That makes the band 0.16 eV wide at half its height in the cold, and 0.22 eV at 300 K. The two states' parabolas cross 0.31 eV up, which is the classical barrier to capture without light. Any error in HSE06's gap passes into these energies. Stiff modes rule the phonons' mean energy, so the Huang–Rhys factor is a lower bound. In our tests in GaN, this method's emission peaks were 0.15 to 0.9 eV too low.", "Cl₂ is taken as no richer than at 1000 K and 1 bar, and all else is at 0 K. No growth is in equilibrium with so unstable a crystal. Its own atoms' chemical potentials are on average 0.14 eV higher than those that are used, and one element's may be several times that, which would shift the formation energies, but not the levels.", "The remaining notes are on the crystal's structure and ground state.", "Without spin–orbit coupling, a narrow gap in r²SCAN of a compound of Sb, Te, Hg or Tl can be too wide as well as too narrow."]}, "run_times": {"this_property": ["Our DFT code, r²SCAN single point (12 atoms, 48 k-points): 12 s on 4 vCPUs (AMD EPYC).", "Our DFT code, HSE06 single point with band energies (12 atoms, 72 k-points, bands at 8 k-points): 4.6 min on 16 vCPUs (AMD EPYC).", "Our DFT code, HSE06 single point (12 atoms, 72 k-points): 1.9 min on 16 vCPUs (AMD EPYC).", "Our DFT code, r²SCAN single point with band energies (12 atoms, 96 k-points, bands at 4 k-points): 15 s on 4 vCPUs (AMD EPYC).", "Our DFT code, r²SCAN DFPT Γ-point phonons, permittivity and Born charges with their ground state (12 atoms, 180 k-points, further k-points of its own for the field's response): 4.6 min on 16 vCPUs (Intel Xeon).", "pydefect, finite-size charge corrections, 10 runs: 2 to 3 s each on 4 vCPUs, summing to 27 s.", "Its runs, timed or not, include those on the perfect crystal, and any on an element, but not those behind its hull of competing phases."]}}